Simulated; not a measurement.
{"formula": "SrY2S4", "space_group": "Pnma", "property": "orbital make-up of the electronic states", "method": {"name": "r²SCAN, with Löwdin's projections of the states", "program": "our DFT code", "known_error": "In our tests on 61 crystals, our DFT code and VASP agreed within 0.05 eV on a centre and 1 point on a share nine times in ten, but another choice of orbitals often changes a share by 10 to 60% of itself, and typically moves a centre by 0.1 eV, or by 0.3 for an early metal's d and 0.7 for a metal's p."}, "notes": ["Our DFT code projects the states on free atoms' orbitals, made orthogonal by Löwdin's method, and our own script averages over energy, so counts and shares are approximate.", "A shell's centre is the mean energy of the middle 80% of its filled states, over all its element's atoms, and its marks are the means around their 10% and 90% points. Its count includes its share of the bonds, so a formally empty shell has one too.", "Energies are from the valence-band top, and states are counted down to −17 eV. A shell may have gaps between its marks, so its centre is a mean and needn't be a level. Weight in a distant band can pull a mark far out, and the centre too.", "The shares of the highest filled and the lowest empty state are means over any states that are degenerate with them. Those within 0.3 eV can differ, since a flatter band nearby can outweigh that state.", "The rest of the states lies in shells that aren't named, such as most elements' outer s, or in no orbital, as between the atoms. Most metals' empty p shells aren't projected on, so their neighbours' counts and shares take in part of that weight.", "The empty d shell of Sr is projected on for the shares, and not for the counts.", "The d shells of Sr and Y are wide enough to take in part of the neighbours' states, so their weight in the filled states can be too high.", "The remaining notes are on the crystal's structure and ground state.", "The gap in r²SCAN is typically 20 to 30% too narrow, by our tests."], "values": {"filled_shells": {"Y 4d": {"electrons_per_atom": 1.7, "centre_eV": null, "lower_mark_eV": null, "upper_mark_eV": -1.1}, "S 3p": {"electrons_per_atom": 5.0, "centre_eV": -1.79, "lower_mark_eV": -3.0, "upper_mark_eV": -0.7}}, "shares_within_0.3_eV_of_the_valence_band_top_percent": {"S 3p": 94, "Y 4d": 3, "Sr 4d": 1, "the rest": 2}, "shares_within_0.3_eV_of_the_conduction_band_bottom_percent": {"Y 4d": 62, "Sr 4d": 24, "S 3p": 7, "the rest": 8}, "shares_of_the_highest_filled_state_percent": {"S 3p": 96, "Y 4d": 2, "the rest": 2}, "shares_of_the_lowest_empty_state_percent": {"Y 4d": 61, "Sr 4d": 26, "S 3p": 5, "the rest": 9}}, "structure": {"cell": {"a": 12.039, "b": 3.992, "c": 14.347}, "sites": [["Sr", "4c", 0.2419, 0.25, 0.162], ["Y", "4c", 0.0666, 0.25, 0.3894], ["Y", "4c", 0.0817, 0.25, 0.8994], ["S", "4c", 0.0866, 0.25, 0.578], ["S", "4c", 0.2933, 0.25, 0.8257], ["S", "4c", 0.3707, 0.25, 0.5275], ["S", "4c", 0.4763, 0.25, 0.2842]], "relaxed_in": "r²SCAN", "starting_structure": "a calculated one from the Materials Project"}, "ground_state": {"method": "r²SCAN", "program": "our DFT code", "energy_above_hull_meV_per_atom": 0, "magnetic_order": "none"}, "notes_on_the_results": {"notes": ["Part of Y 4d lies far down, among the s bands, which pull its lower mark down to −11.4 eV, and can pull its centre too, which comes out at −3.22 eV, so neither is given as a value."]}, "run_times": {"this_property": ["Our DFT code, r²SCAN single point with density of states, 2 runs (28 atoms, 63 k-points, 280-point k-mesh for the density of states): 63 to 80 s each on 16 vCPUs (AMD EPYC).", "Of these, the runs added for the analysis of the shells (methods run: r²SCAN) used 21 vCPU-minutes.", "Of these, the runs added for the analysis of the band edges (methods run: r²SCAN) used 17 vCPU-minutes.", "A calculation may also rest on runs that weren't added for it."]}}